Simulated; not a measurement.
{"capacitor": "A film of polar (Pca2₁) ZrO₂ (001), 8 cation planes thick, at the polar bulk's lattice, between Pt(111) electrodes", "model": "It's a periodic stack at 0 K, which starts as one domain with abrupt, coherent interfaces, though the search may move their outermost anions. One slab of the electrode joins the film's top to the next image's bottom, which shorts the capacitor. The cell's area is 26.7 Å², each plane has 2 of the film's cations, and the electrodes are strained onto it. Unless a change is named, the film starts stoichiometric, with each face ending in half of a plane of O, one for each outermost cation. Polarisation is counted from the cubic fluorite's, with every O kept between its two planes of cations.", "method": "Plane-wave PAW DFT in VASP 6.6.1 at 520 eV, with 6 irreducible k-points, Gaussian smearing of 0.15 eV and no spin. For each face the learned potential PET-MAD proposed structures, from a basin-hopping search of the registry and the outermost atoms' places, at one orientation of the electrode. Where it found several low ones, they were ranked by three DFT steps each, in a film of 6 cation planes whose middle was held as in the bulk. The whole stack's atoms and its third cell vector were then relaxed in r²SCAN+rVV10, with PET-MAD proposing the steps. Every other method is a single point on that structure. A barrier is the distance from the Fermi level to the film's band edge, extrapolated to its outermost cations along the straight line of the electrostatic potential at its middle's atoms, whose slope is the field. In a polar (001) fluorite that line is fitted with a tail from each face, which falls to 31% a plane, so its field is the one that the middle would have without the faces' distortions. r²SCAN+rVV10's edges are those of a crystal that repeats the film's middle, on a Γ-centred mesh and without spin–orbit coupling. Each other method's edges are those, moved by its difference from r²SCAN+rVV10 in the bulk. r²SCAN+rVV10, PBEsol, LDA and RPBE, whose gaps are too small, are each self-consistent in the whole stack, as is TASK, whose gap is wider. The values with HSE06's edges keep r²SCAN+rVV10's potential and Fermi level in the stack. The polarisation is the Berry phase of the crystal that repeats the middle, and the displacement field adds the electrons' response to the film's field, by PBEsol's optical permittivity. A layer's offset is null where it lacks a fifth or more of the bulk's anions. A contact is a pair within 1.2 times the sum of its covalent radii, and isn't a bond where anions lie between two metals.", "known_errors": "These ideal interfaces miss our marks against measured ones, which are rough, oxidised and full of defects. Our 52 barriers with HSE06's edges are a mean of 0.6 eV (28%) off, counting three that we couldn't calculate as wholly wrong, and their changes between electrodes 0.47 eV (94%), with 71% of signs right. In GaN the Fermi level always came out too near the valence band, by up to 1.2 eV. In our own tests, HSE06 in the whole stack differed from its edges alone by a mean of 0.15 eV, and by up to 0.7 (25%). An electrode twice as thick moved two stacks' barriers by up to 0.07 eV (3%), and Quantum ESPRESSO matched VASP's PBEsol barriers to a mean of 0.01 eV (under 1%). The barriers' changes on switching also miss our mark. Eight are a mean of 0.7 eV (130%) from measured ones, which is worse than guessing no change. SrRuO₃'s screening length on BaTiO₃ is 2.1 and 3.4 times two measured ones. An electrode twice as thick moved two stacks' changes by 0.05 eV (14 and 10%). Faces of nearly the same energy can have very different barriers, and the search can miss a lower one. Between HfO₂, Hf₀.₅Zr₀.₅O₂ and ZrO₂ on one electrode, beyond the usual shift between those films, 30% of the barriers differed by over 0.25 eV (14% of their mean), and the worst by 2.5 eV, which can reverse the change on switching. So such a difference may come from the face that was found, and not from the film or electrode.", "numerical_checks": "The relaxation took 7 DFT points, and left a largest force of 0.021 eV/Å. With the faces' tails fitted, r²SCAN+rVV10's voltage across the film, as the top's barrier less the bottom's, is 0.41 V, where a plain line gives 0.09. A single point with spin ended with no moment over 0.05 µB. A finer k-mesh moves PBEsol's barriers by up to 0.008 eV (0.2% of its gap), and the voltage across the film from 0.410 to 0.400 V (by 2%).", "doubts": ["The electrode is strained by up to 5.3%."], "the_film's_bulk": {"lattice": "stress-free", "atoms_in_its_cell": 12, "that_cell's_r²SCAN+rVV10_edges_A": [5.269, 5.059, 5.081], "angles_deg": [90.0, 90.0, 90.0], "gaps_eV": {"r²SCAN+rVV10": 4.39, "PBEsol": 3.83, "LDA": 3.79, "RPBE": 3.93, "TASK": 5.1, "HSE06": 5.53}, "the_polar_phase's_r²SCAN+rVV10_polarisation_across_the_film_uC_per_cm2": 54.3, "its_PBEsol_optical_permittivity": 5.43}, "the_electrodes": {"crystal": "fcc Pt", "face": "Pt(111)", "r²SCAN+rVV10_bulk_a_b_c_A": [3.935, 3.935, 3.935], "principal_strains_to_fit_the_film_percent": [5.0, -5.3], "atomic_planes": 5, "atoms_in_its_first_plane": {"Pt": 4}}, "on_switching": {"about": "The downward state is the upward one inverted. Each polarity has its own lowest interfaces, so these include any change in their bonding or registry, which a real electrode may not follow. The effective screening length is ε₀ times the barrier's change over the displacement field's, and is negative where that bonding outweighs the imperfect screening.", "either_electrode": {"electron_barrier_with_the_polarisation_pointing_away_less_towards_it_eV": {"r²SCAN+rVV10": -0.41, "PBEsol": -0.41, "LDA": -0.4, "RPBE": -0.41, "TASK": -0.43, "the_methods_agree_in_sign": "yes", "PBEsol_on_a_finer_k-mesh": -0.4}, "r²SCAN+rVV10_effective_screening_length_A": -0.03}}, "polarised_upwards": {"outcome": "It stays polar, with 108% of the bulk's polarisation across its middle.", "between_the_outermost_cation_planes_A": 17.63, "barriers_at_the_bottom_and_top_eV": {"HSE06's edges on r²SCAN+rVV10's line-up": {"for_electrons": [2.91, 3.32], "for_holes": [2.61, 2.2]}, "r²SCAN+rVV10": {"for_electrons": [2.5, 2.91], "for_holes": [1.88, 1.48]}, "PBEsol": {"for_electrons": [2.17, 2.58], "for_holes": [1.65, 1.24]}, "LDA": {"for_electrons": [2.13, 2.53], "for_holes": [1.65, 1.24]}, "RPBE": {"for_electrons": [2.21, 2.62], "for_holes": [1.71, 1.3]}, "TASK": {"for_electrons": [2.93, 3.36], "for_holes": [2.16, 1.74]}, "PBEsol_on_a_finer_k-mesh": {"for_electrons": [2.17, 2.57], "for_holes": [1.65, 1.25]}}, "upward_field_in_the_film_MV_per_cm": {"r²SCAN+rVV10": 2.3, "PBEsol": 2.3, "LDA": 2.3, "RPBE": 2.3, "TASK": 2.4}, "r²SCAN+rVV10_in_the_middle": {"upward_polarisation_of_its_structure_at_no_field_uC_per_cm2": 58.5, "upward_displacement_field_uC_per_cm2": 59.6, "strain_across_the_film_percent": -0.3}, "r²SCAN+rVV10_cation_planes_from_the_bottom": {"height_A": [0.0, 2.52, 5.06, 7.6, 10.14, 12.67, 15.17, 17.63], "cations'_offset_above_their_layer's_anions_A": [null, 0.3, 0.31, 0.31, 0.31, 0.32, 0.34, null], "that_offset_in_the_bulk_A": [0.29, 0.29, 0.29, 0.29, 0.29, 0.29, 0.29, 0.29], "states_at_the_Fermi_level_per_eV_and_cation": [0.027, 0.0017, 0.00014, 1.1e-05, 2e-05, 0.0003, 0.0039, 0.039], "cations'_mean_Bader_charge_e": [2.63, 2.68, 2.68, 2.68, 2.68, 2.68, 2.68, 2.51]}, "r²SCAN+rVV10_interfaces": {"bottom": {"outermost_cations_to_the_electrode's_first_plane_A": 3.15, "that_plane's_buckling_A": 0.04, "outermost_non-metals'_heights_beyond_those_cations_A": {"O": [1.18, 1.19]}, "contacts_from_the_film_to_the_electrode": [{"pair": "O–Pt", "per_nm2": 7.5, "shortest_and_mean_A": [1.98, 1.98]}, {"pair": "Zr–Pt", "per_nm2": 22.5, "shortest_and_mean_A": [3.4, 3.54]}], "Bader_charge_of_the_electrode's_nearer_half_e_per_nm2": 0.99, "outermost_non-metals'_mean_Bader_charges_e": {"O": -1.11}, "search": "PET-MAD relaxed 192 structures, and DFT tried 3. In J/m² over the chosen one they had 0.00, 0.29, 0.37 in r²SCAN+rVV10, roughly, and 0.00, 0.24, 0.25 on PET-MAD."}, "top": {"outermost_cations_to_the_electrode's_first_plane_A": 2.36, "that_plane's_buckling_A": 0.07, "outermost_non-metals'_heights_beyond_those_cations_A": {"O": [0.19, 0.24]}, "contacts_from_the_film_to_the_electrode": [{"pair": "O–Pt", "per_nm2": 7.5, "shortest_and_mean_A": [2.17, 2.18]}, {"pair": "Zr–Pt", "per_nm2": 30.0, "shortest_and_mean_A": [2.93, 3.02]}], "Bader_charge_of_the_electrode's_nearer_half_e_per_nm2": -2.66, "outermost_non-metals'_mean_Bader_charges_e": {"O": -1.18}, "search": "PET-MAD relaxed 192 structures, and DFT tried 2. In J/m² over the chosen one they had 0.00, 0.05 in r²SCAN+rVV10, roughly, and 0.00, 0.19 on PET-MAD."}}, "r²SCAN+rVV10_structure": {"formula": "O32Zr16Pt20", "cell_A": [[0.0, 5.059, 0.0], [-5.269, 0.0, 0.0], [1.409, -1.027, 32.394]], "atoms_x_y_z_A": "Pt -0.12 4.61 -5.46; Pt -2.76 4.62 -5.44; Pt -1.44 2.09 -5.43; Pt -4.08 2.10 -5.43; Pt -1.52 3.74 -3.17; Pt -4.15 3.66 -3.16; Pt -2.78 1.22 -3.13; Pt -0.14 1.08 -3.13; O -1.46 3.59 -1.19; O -4.10 3.72 -1.18; Zr -2.77 2.55 0.00; Zr -0.14 4.77 0.00; O -4.53 1.47 0.62; O -1.90 0.79 0.62; O -3.86 3.86 1.27; O -1.22 3.46 1.27; Zr -2.44 4.86 2.52; Zr -5.07 2.46 2.52; O -3.29 1.51 3.19; O -0.66 0.76 3.19; O -4.01 3.87 3.78; O -1.38 3.47 3.78; Zr -0.13 4.84 5.06; Zr -2.77 2.50 5.07; O -4.56 1.51 5.72; O -1.92 0.77 5.72; O -3.84 3.88 6.32; O -1.21 3.47 6.32; Zr -2.44 4.86 7.60; Zr -5.07 2.50 7.60; O -0.65 0.77 8.25; O -3.29 1.53 8.26; O -4.00 3.88 8.86; O -1.37 3.48 8.86; Zr -2.78 2.51 10.14; Zr -0.14 4.86 10.14; O -4.58 1.55 10.77; O -1.94 0.76 10.77; O -3.85 3.90 11.40; O -1.22 3.48 11.40; Zr -2.43 4.87 12.67; Zr -5.07 2.51 12.67; O -3.24 1.59 13.24; O -0.61 0.73 13.25; O -3.99 3.92 13.95; O -1.35 3.46 13.95; Zr -2.80 2.50 15.17; Zr -0.17 4.88 15.18; O -4.67 1.65 15.61; O -2.05 0.66 15.62; O -3.93 3.94 16.52; O -1.30 3.42 16.52; Zr -2.43 4.88 17.63; Zr -5.07 2.49 17.63; O -0.54 0.63 17.82; O -3.19 1.67 17.86; Pt -1.36 3.33 19.96; Pt -0.65 0.76 19.98; Pt -4.00 3.91 19.99; Pt -3.28 1.39 20.03; Pt -2.63 2.98 22.39; Pt -5.26 2.99 22.39; Pt -3.90 0.49 22.41; Pt -1.27 0.44 22.44; Pt -2.61 4.57 24.68; Pt -5.24 4.57 24.68; Pt -1.31 2.06 24.69; Pt -3.94 2.04 24.71"}}, "notes_on_the_results": {"doubts": ["In this stack, the top electrode's plane 1, counted from the film, rearranged, with atoms 0.4 Å (rms) from its crystal's sites."]}, "run_times": ["r²SCAN+rVV10 relaxation of the film's bulk crystal in VASP (12 atoms): 608 s on 32 vCPUs (AMD EPYC).", "r²SCAN+rVV10, PBEsol, LDA, RPBE, TASK band edges of the film's bulk crystal in VASP (12 atoms): 92 s on 32 vCPUs (AMD EPYC).", "HSE06 band edges of the film's bulk crystal in VASP (12 atoms): 2,387 s on 32 vCPUs (AMD EPYC).", "r²SCAN+rVV10 Berry phases and PBEsol optical permittivity of the film's bulk crystal in VASP (12 atoms): 736 s on 32 vCPUs (AMD EPYC).", "r²SCAN+rVV10 relaxation of an electrode's bulk crystal in VASP (4 atoms): 309 s on 16 vCPUs (AMD EPYC).", "search for an interface's structure with the learned potential PET-MAD, 2 runs (44 atoms): 177 to 280 s each on 32 vCPUs (AMD EPYC, Intel Xeon).", "first relaxation of a capacitor with the learned potential PET-MAD, 5 runs (56 to 68 atoms): 12 to 16 s each on 8 vCPUs (AMD EPYC, Intel Xeon).", "r²SCAN+rVV10 relaxation of a capacitor in VASP, with steps from PET-MAD, 5 runs (56 to 68 atoms): 753 to 2,748 s each on 32 vCPUs (AMD EPYC, Intel Xeon).", "r²SCAN+rVV10 single point of a capacitor in VASP, with Bader charges by critic2 (68 atoms): 491 s on 32 vCPUs (Intel Xeon).", "PBEsol, LDA, RPBE single points of a capacitor in VASP (68 atoms): 616 s on 32 vCPUs (Intel Xeon).", "PBEsol single point of a capacitor in VASP (68 atoms): 435 s on 32 vCPUs (Intel Xeon).", "r²SCAN+rVV10 single point of a capacitor with spin in VASP (68 atoms): 1,253 s on 32 vCPUs (AMD EPYC).", "TASK single point of a capacitor in VASP (68 atoms): 460 s on 32 vCPUs (AMD EPYC).", "r²SCAN+rVV10 band edges and Berry phase of a crystal that repeats the film's middle in VASP (12 atoms): 92 s on 32 vCPUs (AMD EPYC)."]}